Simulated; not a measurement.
{"formula": "Cs2LaNp3O12", "space_group": "R-3m", "property": "relaxed structure and formation energy", "method": {"name": "r²SCAN", "program": "dft", "known_error": "On compounds of Pa to Cm in our tests, with or without rVV10, it missed over 50 measured formation enthalpies by 0.07 to 0.08 eV per atom and 147 volumes by 2.2% on average."}, "notes": ["A learned potential took the relaxation's first steps, and DFT finished it. No distortion of lower symmetry was looked for, except any that an order of spins or orbitals brings, so the crystal may be unstable against one.", "The values with spin–orbit coupling rest on a further run, with no atom moved and the spins started along c. All the others leave it out. With Pa to Cm we haven't tested the coupling's effect on the formation energy against measurement, and it can differ much between functionals and between programs.", "The hull is built from a list of measured and predicted phases of these elements, in the same method. Most of those were relaxed by a learned potential and then loosely by DFT, which in a few left the potential's cell as it was.", "In our tests the cohesive energies of Th to Cm missed by up to 1 eV per atom.", "The states at the Fermi level are averaged over about 0.1 eV.", "A label such as O1 counts that element's sites, in the structure's order.", "The formation energy is relative to bcc Cs, double hcp La, α-Np and O₂ molecules.", "Our list of phases has no other structure of this formula, so none was compared.", "A partly filled 5f shell has several states in r²SCAN, and a calculation can end in one that is up to 0.1 eV per atom above the lowest, with another gap and another ranking of the magnetic orders.", "The moments on neptunium are the spins alone, without the orbital moment, which opposes the spin and is usually as large or larger. The real moments on neptunium, and their order, may be quite different, or they may vanish.", "Neptunium has no stable isotope, so this crystal is radioactive.", "r²SCAN can give a metal moments that are too large, or that the real one lacks, and can choose the wrong order."], "caution": "Some of these results are doubtful; see the notes after them.", "structure": {"cell": {"a": 8.062, "c": 18.516}, "sites": [["Cs", "6c", 0, 0, 0.3842], ["La", "3a", 0, 0, 0], ["Np", "9d", 0.5, 0, 0.5], ["O", "18h", 0.1252, 0.8748, 0.1733], ["O", "18h", 0.1519, 0.8481, 0.9362]], "relaxed_in": "r²SCAN", "before_relaxation": {"source": "a calculated one from the Alexandria database", "space_group": "R-3m", "cell": {"a": 8.082, "c": 19.117}, "sites": [["Cs", "6c", 0, 0, 0.3805], ["La", "3a", 0, 0, 0], ["Np", "9d", 0.5, 0, 0.5], ["O", "18h", 0.1255, 0.8745, 0.1765], ["O", "18h", 0.1476, 0.8524, 0.9341]]}}, "values": {"formation_energy_eV_per_atom": -2.939, "energy_above_hull_meV_per_atom": 27, "cohesive_energy_eV_per_atom": 5.85, "band_gap_eV": 0.0, "states_at_fermi_level_per_eV_per_atom": 0.82, "unenhanced_sommerfeld_coefficient_mJ_per_K2_per_mol_of_atoms": 1.94, "density_g_per_cm3": 6.25, "volume_Å3_per_atom": 19.3, "magnetic_order": "ferrimagnetic", "kind_of_order_is_decided_in_this_method": false, "net_moment_μB_per_formula_unit": 0.61, "formation_energy_with_spin_orbit_eV_per_atom": -2.991, "band_gap_with_spin_orbit_eV": 0.0, "states_at_fermi_level_with_spin_orbit_per_eV_per_atom": 0.79, "dimensions_of_bonding": 3, "is_polar": false, "nearest_neighbours_Å": {"Np–O": 1.92, "La–O": 2.43, "Cs–O": 3.31}, "neighbours": {"Cs": "9 O (3 at 3.31, 3 at 3.54 and 3 at 3.69 Å) [6 more O at 4.04 Å]", "La": "6 O at 2.43 Å [LaO₆ octahedron, angles 82 to 98°]", "Np": "6 O (2 at 1.92 and 4 at 2.10 Å) [NpO₆ octahedron]", "O1": "2 Np at 2.10 Å (147° apart) and 2 Cs at 3.54 and 3.69 Å", "O2": "1 Np at 1.92 Å, 1 La at 2.43 Å and 1 Cs at 3.31 Å"}, "shortest_distances_of_other_pairs_Å": {"La–Np": 3.87}, "lowest_mixture_of_other_formulas": [{"formula": "La2Np2O9", "space_group": "P-1", "share_of_atoms": 0.361, "formation_energy_eV_per_atom": -3.366, "structure_is_by_analogy": true}, {"formula": "CsNpO4", "space_group": "P2_1/c", "share_of_atoms": 0.333, "formation_energy_eV_per_atom": -2.639, "structure_is_by_analogy": true}, {"formula": "Cs2Np2O7", "space_group": "Pbam", "share_of_atoms": 0.306, "formation_energy_eV_per_atom": -2.848, "structure_is_by_analogy": true}], "energy_above_that_mixture_meV_per_atom": 27}, "notes_on_the_results": {"notes": ["Through its 6 O, La shares corners with 6 Np. Through its 6 O, Np shares corners with 2 La and 4 Np (Np–O–Np 147°). That count leaves out Cs.", "The magnetic order is undecided, since the lowest states are too close to rank with confidence.", "Any gap is under 0.05 eV. Its Fermi level lies less than 0.1 eV above a gap of about 0.7 eV, with 2 electrons between them for every 18 atoms, and less than 0.1 eV below a gap of about 1.2 eV, with 1 hole between them for every 18 atoms. r²SCAN puts the filled 5f levels of neptunium too high and the empty ones too low, which can close a gap, and then makes its magnetic order unreliable. Such salts are usually insulators, so the real crystal may well have a gap."]}, "run_times": {"relaxation_and_ground_state": ["The learned potential PET-OMat, first guess at the structure, which DFT may not use (18 atoms): 8 s on 4 vCPUs (AMD EPYC).", "r²SCAN single point, 3 runs (18 atoms): from 20 s (80 k-points, light settings) to 49 s (80 k-points, spin-polarised, light settings) on 4 vCPUs, summing to 96 s.", "r²SCAN single point, 17 runs (spin-polarised): from 18 s (18 atoms, 98 k-points, light settings) to 8.2 min (36 atoms, 40 k-points, light settings) on 16 vCPUs, summing to 33 min.", "r²SCAN relaxation (18 atoms, 5×5×5 k-mesh, spin-polarised, 8 steps): 1.8 min on 16 vCPUs (AMD EPYC).", "r²SCAN single point with band energies, 2 runs (18 atoms, 400 k-points, spin-polarised): 2.8 min (bands at 67 k-points) and 3.4 min (bands at 223 k-points) on 16 vCPUs.", "r²SCAN single point with density of states (18 atoms, 4×4×4 k-mesh, 8×8×8 k-mesh for the density of states, spin-polarised): 73 s on 16 vCPUs (AMD EPYC).", "r²SCAN+SOC single point with density of states (18 atoms, 4×4×4 k-mesh, 8×8×8 k-mesh for the density of states): 7.8 min on 16 vCPUs (AMD EPYC).", "Together these used 13 vCPU-hours."]}}